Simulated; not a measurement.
{"formula": "FeAlO(PO4)", "space_group": "P2_1/c", "property": "band gap", "method": {"name": "HSE06, without phonons or spin–orbit coupling", "program": "dft", "known_error": "In our tests on 44 magnetic insulators of 3d metals, HSE06 missed the measured gap, mostly an edge of absorption, by 0.7 eV on average, and was usually too wide."}, "notes": ["HSE06's band edges were sought on its k-mesh, at points where the ground state's bands lie at or near their edges, and where its own levels pointed to a narrower gap. So a place that symmetry doesn't fix is usually taken from those bands, and is only rough.", "Excitations within a partly filled d shell can absorb light far below this gap.", "Coordinates of k are in the reciprocal axes of the conventional cell.", "The remaining notes are on the crystal's structure and ground state.", "r²SCAN+U can choose the wrong magnetic order, or give one to a crystal that really has none."], "caution": "The crystal's structure or ground state is in some doubt; see the notes after the results.", "structure": {"cell": {"a": 7.137, "b": 10.545, "c": 5.499, "beta": 98.01}, "sites": [["Fe", "4e", 0.0179, 0.1445, 0.1064], ["Al", "4e", 0.3578, 0.174, 0.5533], ["P", "4e", 0.2218, 0.5975, 0.9317], ["O", "4e", 0.0878, 0.6801, 0.0596], ["O", "4e", 0.1205, 0.5492, 0.683], ["O", "4e", 0.2689, 0.2221, 0.2554], ["O", "4e", 0.2837, 0.0173, 0.5961], ["O", "4e", 0.3954, 0.6757, 0.8899]], "relaxed_in": "r²SCAN+U (U = 2.5 eV on Fe)", "starting_structure": "a calculated one from the Materials Project"}, "values": {"band_gap_eV": 3.94, "gap_type": "indirect, but nearly direct", "valence_top_at": "near k = (0.2, 0.5, 0.2)", "conduction_bottom_at": "Γ", "least_direct_gap_eV": 3.96, "least_direct_gap_at": "Γ", "sizes_of_the_largest_moments_within_atomic_spheres_μB": {"Fe": 3.42}}, "ground_state": {"method": "r²SCAN+U", "program": "dft", "energy_above_hull_meV_per_atom": 0, "band_gap_eV": 3.29, "magnetic_order": "antiferromagnetic", "kind_of_order_is_decided_in_this_method": false}, "notes_on_the_results": {"notes": ["The remaining notes are on the crystal's structure and ground state.", "The magnetic order is undecided, since the lowest states are too close to rank with confidence.", "The gap depends on the order: in r²SCAN+U and on the same k-points, another state, with a net moment of 4.0 μB per formula unit, has a gap that is 0.15 eV narrower."]}, "run_times": {"this_property": ["HSE06 single point (32 atoms, 20 k-points, spin-polarised): 75 s on 16 vCPUs (AMD EPYC)."]}}